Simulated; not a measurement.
{"kind": "the pinning of a ferroelectric domain wall by a point defect", "material": "HfO₂", "phase": "the polar orthorhombic phase (Pca2₁), with its long axis a, its polar and spacer layers of oxygen stacked along b, and its polar axis c. Its non-polar parent is taken as the cubic fluorite", "condition": "on its own relaxed lattice", "wall": "180° wall on (100), with the tetragonal pattern reversed and the polar layers in register", "domains": "B is A under the operation (a,b,−c) about a cation's site of the cubic fluorite. The tetragonal pattern is the oxygen columns' alternating shift along a.", "route": "As the wall moves, the threefold oxygens pass through the cations' plane, into the next tetrahedron along c.", "defect": "Al in place of Hf paired with a vacancy of O, with a charge of +1", "site": "at (0, 0, 0) and (−0.25, −0.25, 0.25) of the non-polar parent's cell. The oxygen's site has 3 cation neighbours in A and 3 in B", "method": "Plane-wave PAW DFT at 0 K, with no applied field and no zero-point energy, in our DFT code, whose builds are named with the runs below. The main method is r²SCAN+rVV10, on whose forces the structures were relaxed. The periodic cell has 192 sites and two walls, and is 42 Å long. Its vectors are held at the clean cell's, midway through a step. The defect repeats every 7.1 Å along the wall, one to 51 Å², and every energy is for that area. A uniform background balances its charge, with no correction. Its images make a charged sheet, whose field can attract a wall that is more polarisable than a domain. One wall was put at 6 places, 2.6 Å apart. At each, the defect began on its own site, wherever the switching had carried that, and its diffusion wasn't searched. Deep in a domain the defect lies 11.1 Å or more from either wall. Each time DFT relaxed it, the learned potential PET-MAD then relaxed 11 shaken copies, and DFT tried the lowest other forms that it found, and those from the wall's other places, if any. PET-MAD also relaxed up to 24 starts each time with one nearby oxygen moved by about 1 Å. DFT tried up to three low forms from those, and any like forms from the other places, short of a hop, which lowered none of the structures. Switching carries one part of the defect along, and a wall that leaves it behind wasn't calculated. A wall's stated distance leaves out any slide or lean of under a fifth of a step. At its lowest place, the host's moves and any empty site count from a clean cell whose wall lies only about there, which can shift them by 0.1 Å or more. A climbing elastic band joins each place to the next. It began on the clean wall's path, and on another too where PET-MAD found a lower one from other orders of the moving rows. The values in r²SCAN, PBEsol, LDA and HSE06 are single points on the main method's structures, stretched to each one's own lattice, which tend to agree better than separate relaxations would. Our DFT code's energies are on a shifted 2×2×1 k-mesh, at a cutoff of 540 eV (510 in HSE06). Its search for lower electronic states was on for each of those points, which were closed shells, without spin.", "numerical_checks": "For 55 cases in AlN, GaN and ZnO, a cell of 1.5 or 2 times the area, with longer columns, changed 54 bindings by 0.012 eV on average (7% of their mean size, and 0.15 eV at most, though some under 0.04 eV rose by half or more), and one by 0.22 eV, or 46% (GaN's N vacancy with a charge of +3, which took another form in the wider cell). But the barrier through the defect, less the clean wall's, fell in 46 of the 47 that have one, on average by about 100% of its mean size, and in nine enough to change its sign. For three defects in PbTiO₃, at 2.25 times the area, those two changes were 27% and 87%. For six at HfO₂'s Pbca wall, at twice the area, they were 7% and 104%, and for a charged vacancy the second changed sign. At another of HfO₂'s (010) walls three bindings fell by 8 to 38%, most for a charged vacancy that had held the wall partway through a step. So barriers, and such bindings, hold only for the cell that is named. Other walls of fluorites, and the niobates, hadn't been compared so. In 16 cases VASP's bindings on the same structures differed by 4% on average. Three times as many shaken copies changed none of 15 defects in AlN, HfO₂ and PbTiO₃ by over 1 meV, but shakes can miss a lower form altogether. Only fluorites can have had such starts, and the method says if they did. ", "series": ["The 180° wall on (100), with the tetragonal pattern reversed and the polar layers in register, moving so that the threefold oxygens pass through the cations' plane, into the next tetrahedron along c, in HfO₂, on its own relaxed lattice, with a defect at (0, 0, 0) and (−0.25, −0.25, 0.25) of the non-polar parent's cell, in a supercell of 192 sites, changing the defect", "The 180° wall on (100), with the tetragonal pattern reversed and the polar layers in register, moving so that the threefold oxygens pass through the cations' plane, into the next tetrahedron along c, with Al in place of a cation paired with a vacancy of O, with a charge of +1, at (0, 0, 0) and (−0.25, −0.25, 0.25) of the non-polar parent's cell, in a supercell of 192 sites, changing the crystal"], "lab_check": "No measured wall energy, barrier or binding energy was found for HfO₂ or ZrO₂, so these values are unchecked. Of the first twelve 180° walls calculated in Hf₀.₅Zr₀.₅O₂, the main method's lowest is the one that is locally Pbca, which is the one that has been imaged (PMC8814215). That is a weak test, since earlier calculations agree. A preprint's line scans find more La at two of HfO₂'s walls than in the domains (arXiv:2603.15041), and our mark, set beforehand, was that La paired with a vacancy binds by over 0.05 eV at more than half of the walls. It does so at four of the six that were calculated, one of them by only 0.07 eV, and the other two give no binding, since the vacancy hops. That too is weak, as it tests only a sign, and our rule for telling a hop was settled after those runs.", "doubts": ["Some of these results are doubtful; see the notes after them."], "frame": "The wall lies in the xy plane, with the domain A above it and B below, and a step moves it upwards, so that B grows. From the non-polar parent, A's cations are shifted against its anions towards +x, and B's towards −x, and at a 90° wall both towards +z as well. A row is a line of atoms along x.", "meanings": "The binding energy is how far the lowest of the wall's places lies below the defect deep in the domain that it prefers. It's about zero or negative for a defect that repels the wall. It's counted from the named site, and another may be far lower even in a domain. The highest climb is the largest rise from any place to a later one as the wall passes, where steps beyond those calculated are taken to have the clean barrier.", "binding_energy_eV": {"r²SCAN+rVV10": 0.747, "r²SCAN": 0.699, "PBEsol": 0.717, "LDA": 0.765, "HSE06": 0.685}, "energy_deep_in_B_less_that_deep_in_A_eV": {"r²SCAN+rVV10": -0.002, "r²SCAN": -0.003, "PBEsol": -0.003, "LDA": -0.003, "HSE06": -0.003}, "clean_wall's_barrier_eV": {"r²SCAN+rVV10": 0.097, "r²SCAN": 0.09, "PBEsol": 0.103, "LDA": 0.124, "HSE06": 0.097}, "highest_climb_to_pass_the_defect_upwards_and_downwards_eV": {"r²SCAN+rVV10": [0.946, 1.105], "r²SCAN": [0.886, 1.08], "PBEsol": [0.91, 1.047], "LDA": [0.978, 1.079], "HSE06": [0.879, 1.079]}, "agreement": "The methods agree on the sign of the defect's binding energy to the wall, and span 10% of the largest value. The methods agree on the sign of the highest climb to pass the defect, in the harder direction, less the clean wall's barrier, and span 6% of the largest value.", "as_the_wall_passes": {"states": ["defect deep in A", "wall 5.9 Å below the pair's middle", "top of band 1", "wall 3.3 Å below the pair's middle", "top of band 2", "wall 0.7 Å below the pair's middle", "top of band 3", "wall 3.3 Å above the pair's middle", "top of band 4", "wall 7.2 Å above the pair's middle", "defect deep in B"], "energies_eV": {"r²SCAN+rVV10": [0.0, 0.046, 0.255, 0.166, 0.355, -0.75, -0.067, -0.125, 0.196, 0.056, -0.002], "r²SCAN": [0.0, 0.059, 0.281, 0.205, 0.379, -0.701, -0.014, -0.16, 0.184, 0.056, -0.003], "PBEsol": [0.0, 0.037, 0.24, 0.141, 0.327, -0.72, -0.079, -0.139, 0.19, 0.051, -0.003], "LDA": [0.0, 0.022, 0.223, 0.101, 0.311, -0.768, -0.119, -0.118, 0.21, 0.05, -0.003], "HSE06": [0.0, 0.063, 0.301, 0.219, 0.391, -0.688, -0.002, -0.196, 0.191, 0.058, -0.003]}}, "in_r²SCAN+rVV10": {"clean_wall_energy_mJ_per_m2": 268, "single_domain": {"lattice_Å": {"a": 5.231, "b": 5.018, "c": 5.043}, "change_of_polarisation_as_the_wall_passes_by_Berry_phases_µC_per_cm2": 136.1}, "deep_in_A": {"Al in place of Hf": {"distances_to_the_nearest_counter_ions_Å": [1.83, 1.83, 1.88, 1.9, 1.96, 2.88, 3.31, 3.64], "Bader_charge": 2.58}, "a vacancy of O": {"distances_of_the_nearest_counter_ions_from_the_empty_site_Å": [2.31, 2.38, 2.47, 3.26]}, "from_the_first_part_to_the_second_Å": [0.95, 1.89, -1.28], "furthest_move_of_a_host_atom": "O, by 0.38 Å"}, "deep_in_B": {"Al in place of Hf": {"distances_to_the_nearest_counter_ions_Å": [1.83, 1.83, 1.88, 1.9, 1.96, 2.88, 3.31, 3.64], "Bader_charge": 2.58}, "a vacancy of O": {"distances_of_the_nearest_counter_ions_from_the_empty_site_Å": [2.31, 2.38, 2.48, 3.26]}, "from_the_first_part_to_the_second_Å": [-0.96, 1.9, -1.28], "furthest_move_of_a_host_atom": "O, by 0.38 Å"}, "at_the_lowest_of_the_wall's_places": {"Al in place of Hf": {"distances_to_the_nearest_counter_ions_Å": [1.87, 1.88, 1.95, 1.96, 2.01, 2.37, 3.1, 3.36], "Bader_charge": 2.59}, "a vacancy of O": {"distances_of_the_nearest_counter_ions_from_the_empty_site_Å": [2.2, 2.29, 2.47, 3.09]}, "from_the_first_part_to_the_second_Å": [0.33, 2.08, -0.91], "furthest_move_of_a_host_atom": "O, by 0.65 Å"}}, "from_the_last_filled_level_to_the_first_empty_one_on_the_k-mesh_deep_in_A_deep_in_B_and_at_the_lowest_place_eV": {"about": "The charged sheet bends the bands across this cell, which can narrow these by 1 eV or more, and in a squat cell its images can widen them. So they're neither the crystal's gap nor a lone defect's level.", "r²SCAN+rVV10": [3.47, 3.56, 4.31], "HSE06": [4.57, 4.67, 5.36], "with_the_walls_and_no_defect": {"r²SCAN+rVV10": 4.75, "HSE06": 5.88}}, "structure_in_r²SCAN+rVV10": {"about": "The atoms within 3.9 Å of the first-named part of the defect at the lowest of the wall's places, in Å from it.", "atoms": ["Al 0.000 0.000 0.000", "O 0.703 1.159 1.289", "O -1.178 -1.093 0.978", "O -1.560 1.174 -0.051", "O 1.195 -0.494 -1.467", "O 1.260 -1.241 0.954", "O -1.258 -1.011 -1.733", "O 0.328 -2.958 -0.871", "Hf 2.501 0.170 2.028", "Hf -2.441 -2.074 -0.481", "Hf -2.487 0.144 2.080", "Hf 0.049 -2.174 2.427", "Hf 2.401 -2.195 -0.475", "O 1.755 1.978 -2.072", "O 3.165 1.140 0.207", "Hf 0.196 -2.083 -2.766", "Hf 0.021 2.815 2.346", "O -0.520 1.219 -3.463", "O 1.280 -0.773 3.465", "O -1.803 1.860 2.823", "Hf -2.380 0.275 -3.069", "Hf -2.642 2.822 -0.475", "O -1.233 -0.812 3.605"]}, "notes_on_the_results": {"doubts": ["From 2 of its places all or part of the flat wall leant or moved, as it relaxed or in the search for lower forms.", "Band 3 has a well on its way. Between its images the highest climbs, upwards and downwards, are 0.68 and 0.08 eV in r²SCAN+rVV10, while the other values count only its top and its ends."]}, "run_times": ["r²SCAN+rVV10 relaxation of the unit cell in our DFT code, with starts or steps proposed by the learned potential PET-MAD, and its Berry phases (12 atoms): 73 s on 8 vCPUs (AMD EPYC).", "r²SCAN+rVV10 relaxations and elastic bands of a clean wall in our DFT code, with starts or steps proposed by the learned potential PET-MAD (96 atoms): 1,931 s on 8 vCPUs (AMD EPYC).", "r²SCAN+rVV10 single points in our DFT code, with a search for lower electronic states (96 atoms): 954 s on 8 vCPUs (AMD EPYC).", "r²SCAN+rVV10 relaxations and elastic bands of the clean wall in the defect's cell, in our DFT code, with starts or steps proposed by the learned potential PET-MAD (192 atoms): 2,864 s on 32 vCPUs (AMD EPYC).", "r²SCAN+rVV10 relaxations of the defect with the wall at one place, in our DFT code, with starts or steps proposed by the learned potential PET-MAD, 8 runs (191 atoms): 375 to 679 s each on 16 vCPUs (AMD EPYC, Intel Xeon).", "r²SCAN+rVV10 relaxations in our DFT code, where the defect's forms at the wall's places differed, from each other's (191 atoms): 4,299 s on 16 vCPUs (Intel Xeon).", "a search by the learned potential PET-MAD for forms of the defect with one anion moved far, and r²SCAN+rVV10 relaxations in our DFT code of any low ones, 8 runs (191 atoms): 194 to 688 s each on 16 vCPUs (AMD EPYC, Intel Xeon).", "r²SCAN+rVV10 elastic bands of one step of the wall, in our DFT code, with starts or steps proposed by the learned potential PET-MAD, 4 runs (191 atoms): 1,541 to 4,074 s each on 16 vCPUs (AMD EPYC, Intel Xeon).", "r²SCAN+rVV10 single points in our DFT code, with a search for lower electronic states, 2 runs (191 to 192 atoms): 1,357 to 2,642 s each on 16 vCPUs (AMD EPYC).", "r²SCAN relaxation of the unit cell in our DFT code, with starts or steps proposed by the learned potential PET-MAD, and its Berry phases (12 atoms): 61 s on 8 vCPUs (AMD EPYC).", "r²SCAN single points in our DFT code, with a search for lower electronic states, 2 runs (191 to 192 atoms): 1,471 to 2,930 s each on 16 vCPUs (AMD EPYC, Intel Xeon).", "PBEsol relaxation of the unit cell in our DFT code, with starts or steps proposed by the learned potential PET-MAD, and its Berry phases (12 atoms): 63 s on 8 vCPUs (AMD EPYC).", "PBEsol single points in our DFT code, with a search for lower electronic states, 2 runs (191 to 192 atoms): 311 to 543 s each on 16 vCPUs (AMD EPYC).", "LDA relaxation of the unit cell in our DFT code, with starts or steps proposed by the learned potential PET-MAD, and its Berry phases (12 atoms): 55 s on 8 vCPUs (AMD EPYC).", "LDA single points in our DFT code, with a search for lower electronic states, 2 runs (191 to 192 atoms): 309 to 744 s each on 16 vCPUs (AMD EPYC, Intel Xeon).", "HSE06 relaxation of the unit cell in our DFT code, with starts or steps proposed by the learned potential PET-MAD (12 atoms): 63 s on 8 vCPUs (AMD EPYC).", "HSE06 single points in our DFT code, with a search for lower electronic states (192 atoms): 183 s on one H200.", "HSE06 single points in our DFT code, with a search for lower electronic states (191 atoms): 13,355 s on 32 vCPUs (AMD EPYC)."]}